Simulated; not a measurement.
{"series": "Capture at the (+2/+1) level of O_As in zinc-blende GaAs, alone and with a neighbouring defect", "what_changes": "the neighbour", "about": "These values are gathered from the members' own records, and the series may have further members that aren't given here. A pair of members is compared in the methods that have both. The methods disagree on it if two put it in opposite orders, each by more than any stated margin, and it's otherwise too close to tell if one is within that margin. Signs are counted likewise. A percentage is null where the mean size is within the margin. Agreement between methods doesn't show that they're right.", "quantities": [{"quantity": "the level above the valence band, in eV", "methods_and_checks": ["DFT, in supercells of 120 to 224 sites, with the screened hybrid HSE06, r²SCAN with 1/ε∞ of exact exchange (DD-r²SCAN), the middle-range hybrid HISS and plain r²SCAN. Each has its own band edges and its own curves, along the line between the two charges' minima. A small v is a vacancy. HSE06's levels passed their lab check, missing 55 measured ones, mostly in Si, Ge and GaN, by 0.13 eV on average (10% of the gap), while HISS's and r²SCAN's failed it. HSE06's differences within a host missed by 0.14 eV, nearly their own mean size, its only three in oxides were about 0.4 eV too shallow, and no gate oxide or silicon nitride was checked."], "members": [{"member": "O_As–v_As", "note": "+1 is never the stable charge. Its own record has further notes.", "HSE06": 0.44, "DD-r²SCAN": 0.41, "HISS": 0.71, "r²SCAN": 0.16}, {"member": "O_As–H_i", "note": "+1 is never the stable charge. Its own record has further notes.", "HSE06": 0.57, "HISS": 0.75, "r²SCAN": 0.27}, {"member": "O_As–Si_Ga", "note": "+1 is never the stable charge.", "HSE06": 0.87, "DD-r²SCAN": 0.8, "HISS": 1.07}, {"member": "O_As–S_As", "note": "+1 is never the stable charge. Its own record has further notes.", "HSE06": 0.85, "DD-r²SCAN": 0.79, "HISS": 1.06, "r²SCAN": 0.57}, {"member": "O_As–Se_As", "note": "+1 is never the stable charge. Its own record has further notes.", "HSE06": 0.85, "DD-r²SCAN": 0.79, "HISS": 1.06}, {"member": "O_As–Sn_Ga", "note": "+1 is never the stable charge. Its own record has further notes.", "HSE06": 0.27, "DD-r²SCAN": 0.22, "r²SCAN": 0.02}, {"member": "O_As–Te_As", "note": "+1 is never the stable charge. Its own record has further notes.", "HSE06": 0.82, "DD-r²SCAN": 0.76, "HISS": 1.02, "r²SCAN": 0.54}]}, {"quantity": "the mean of the two charges' relaxation energies, in eV", "methods_and_checks": ["DFT, in supercells of 120 to 224 sites, with the screened hybrid HSE06, r²SCAN with 1/ε∞ of exact exchange (DD-r²SCAN), the middle-range hybrid HISS and plain r²SCAN. Each has its own band edges and its own curves, along the line between the two charges' minima. A small v is a vacancy. These missed their lab check: 20 in HSE06, mostly in GaN, were too large by 0.17 eV on average (53% of their mean), as an offset and not a factor, though changes within a host were good to 28%."], "members": [{"member": "O_As–v_As", "note": "+1 is never the stable charge. Its own record has further notes."}, {"member": "O_As–H_i", "note": "+1 is never the stable charge. Its own record has further notes."}, {"member": "O_As–Si_Ga", "note": "+1 is never the stable charge."}, {"member": "O_As–S_As", "note": "+1 is never the stable charge. Its own record has further notes."}, {"member": "O_As–Se_As", "note": "+1 is never the stable charge. Its own record has further notes."}, {"member": "O_As–Sn_Ga", "note": "+1 is never the stable charge. Its own record has further notes. r²SCAN's rests on an extended curve."}, {"member": "O_As–Te_As", "note": "+1 is never the stable charge. Its own record has further notes."}]}, {"quantity": "the classical barrier to capturing an electron, in eV, where the level is in the gap and the curves give one under 2.5", "methods_and_checks": ["DFT, in supercells of 120 to 224 sites, with the screened hybrid HSE06, r²SCAN with 1/ε∞ of exact exchange (DD-r²SCAN), the middle-range hybrid HISS and plain r²SCAN. Each has its own band edges and its own curves, along the line between the two charges' minima. A small v is a vacancy. These missed their lab check: half of 16 in HSE06 were 0.12 to 2.3 eV where the measured activation energy is under 0.09, so a high one doesn't show that the real capture is slow."], "members": [{"member": "O_As–v_As", "note": "+1 is never the stable charge. Its own record has further notes. HSE06's is 0.3 to 0.9, by where the extension begins."}, {"member": "O_As–H_i", "note": "+1 is never the stable charge. Its own record has further notes. HSE06's is not found, as the level stops moving."}, {"member": "O_As–Si_Ga", "note": "+1 is never the stable charge.", "HSE06": 0.09, "r²SCAN": 0.01}, {"member": "O_As–S_As", "note": "+1 is never the stable charge. Its own record has further notes. HSE06's is not found, as the level stops moving.", "r²SCAN": 0.08}, {"member": "O_As–Se_As", "note": "+1 is never the stable charge. Its own record has further notes. HSE06's is not found, as the level stops moving."}, {"member": "O_As–Sn_Ga", "note": "+1 is never the stable charge. Its own record has further notes."}, {"member": "O_As–Te_As", "note": "+1 is never the stable charge. Its own record has further notes. HSE06's is not found, as the level stops moving."}]}, {"quantity": "the classical barrier to capturing a hole, in eV, where the level is in the gap and the curves give one under 2.5", "methods_and_checks": ["DFT, in supercells of 120 to 224 sites, with the screened hybrid HSE06, r²SCAN with 1/ε∞ of exact exchange (DD-r²SCAN), the middle-range hybrid HISS and plain r²SCAN. Each has its own band edges and its own curves, along the line between the two charges' minima. A small v is a vacancy. These missed their lab check: half of 16 in HSE06 were 0.12 to 2.3 eV where the measured activation energy is under 0.09, so a high one doesn't show that the real capture is slow."], "members": [{"member": "O_As–v_As", "note": "+1 is never the stable charge. Its own record has further notes. HISS's rests on an extended curve.", "HSE06": 0.01, "DD-r²SCAN": 0.01, "HISS": 0.01, "r²SCAN": 0.06}, {"member": "O_As–H_i", "note": "+1 is never the stable charge. Its own record has further notes.", "HSE06": 0.0, "DD-r²SCAN": 0.0, "HISS": 0.02, "r²SCAN": 0.05}, {"member": "O_As–Si_Ga", "note": "+1 is never the stable charge. HSE06's, DD-r²SCAN's and r²SCAN's rest on an extended curve.", "HSE06": 0.06, "DD-r²SCAN": 0.04, "r²SCAN": 0.01}, {"member": "O_As–S_As", "note": "+1 is never the stable charge. Its own record has further notes. HSE06's, DD-r²SCAN's and r²SCAN's rest on an extended curve.", "HSE06": 0.09, "DD-r²SCAN": 0.07, "r²SCAN": 0.02}, {"member": "O_As–Se_As", "note": "+1 is never the stable charge. Its own record has further notes. HSE06's, DD-r²SCAN's and r²SCAN's rest on an extended curve.", "DD-r²SCAN": 0.08, "r²SCAN": 0.03}, {"member": "O_As–Sn_Ga", "note": "+1 is never the stable charge. Its own record has further notes."}, {"member": "O_As–Te_As", "note": "+1 is never the stable charge. Its own record has further notes. HSE06's, DD-r²SCAN's and r²SCAN's rest on an extended curve.", "HSE06": 0.09, "DD-r²SCAN": 0.06, "r²SCAN": 0.02}]}]}